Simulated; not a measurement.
{"formula": "RhVO4", "space_group": "I4_1md", "property": "band gap", "method": {"name": "HSE06, without phonons or spin–orbit coupling, but for the values that name the coupling", "program": "dft"}, "notes": ["HSE06's band edges were sought on its k-mesh, at points where the ground state's bands lie at or near their edges, and where its own levels pointed to a narrower gap. So a place that symmetry doesn't fix is usually taken from those bands, and is only rough.", "Coordinates of k are in the reciprocal axes of the conventional cell."], "values": {"band_gap_eV": 1.34, "gap_type": "indirect", "valence_top_at": "near k = (0, 0, 0.66)", "conduction_bottom_at": "near k = (0.19, 0.19, 0)", "least_direct_gap_eV": 1.38, "least_direct_gap_at": "near k = (0, 0, 0.7)", "band_gap_with_spin_orbit_eV": 1.33}, "structure": {"cell": {"a": 6.483, "c": 5.781}, "sites": [["Rh", "4a", 0, 0, 0], ["V", "4a", 0, 0, 0.5186], ["O", "8b", 0, 0.3096, 0.5218], ["O", "8b", 0, 0.299, 0.9826]], "relaxed_in": "r²SCAN", "starting_structure": "a calculated one from the Alexandria database"}, "ground_state": {"method": "r²SCAN", "program": "dft", "energy_above_hull_meV_per_atom": 24, "band_gap_eV": 0.37, "magnetic_order": "none"}, "notes_on_the_results": {"notes": ["The gap with spin–orbit coupling is HSE06's, less the 0.01 eV that the coupling takes from the gap in r²SCAN on this structure.", "The remaining notes are on the crystal's structure and ground state.", "The crystal lies 24 meV per atom above another structure of this formula, one from our own calculations in space group Cmcm."], "on_the_method": {"known_error": "In our tests on 13 compounds of Ru, Rh or Os without moments, to which it gave under 2.3 eV, HSE06's gap was always wider than the measured one, by 0.35 eV on average."}}, "run_times": {"this_property": ["HSE06 single point with band energies (12 atoms, 5×5×5 k-mesh, bands at 7 k-points): 27 s on 16 vCPUs (AMD EPYC).", "r²SCAN+SOC single point with band energies (12 atoms, 5×5×5 k-mesh, with a search for the band edges over many further k-points): 14 s on 16 vCPUs (AMD EPYC).", "Together these used 11 vCPU-minutes.", "Of these, the runs added for a study of the band edges with spin–orbit coupling (methods run: r²SCAN+SOC) used 3.7 vCPU-minutes.", "A calculation may also rest on runs that weren't added for it."]}}